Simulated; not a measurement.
{"formula": "BaPd2InAl", "space_group": "P4/nmm", "property": "Bader charges", "method": {"name": "r²SCAN, with Bader's analysis of the density", "program": "our DFT code", "known_error": "In our tests on over 100 crystals, our DFT code's and VASP's mean charges of an element differed by 0.01 e in the median, and by about 0.3 e at most, in perchlorates, where our DFT code's match a calculation with all the electrons."}, "notes": ["Sites are numbered by element in the order of the structure's list, and are given only where an element's atoms differ by 0.05 e or more.", "A Bader charge is not an oxidation state: in a salt it's usually smaller, and in an alloy it also counts how the atoms share the space.", "Our own script averages the atoms' charges, and gives any maximum of the density on a bond between two like atoms of a non-metal or metalloid to those atoms.", "Electrons between the atoms, as in an electride, count as an atom's unless the density has a maximum there."], "structure": {"origin_choice": 2, "cell": {"a": 4.636, "c": 10.638}, "sites": [["Ba", "2c", 0.25, 0.25, 0.2362], ["Pd", "2a", 0.75, 0.25, 0], ["Pd", "2c", 0.25, 0.25, 0.6496], ["In", "2b", 0.75, 0.25, 0.5], ["Al", "2c", 0.25, 0.25, 0.8966]], "relaxed_in": "r²SCAN", "starting_structure": "a calculated one from the Open Quantum Materials Database"}, "values": {"mean_charges_e": {"Ba": 1.26, "Pd": -1.41, "In": 0.2, "Al": 1.36}, "charges_of_unlike_sites_e": {"Pd1": -1.58, "Pd2": -1.24}, "mean_basin_volumes_Å3": {"Ba": 25.5, "Pd": 27.3, "In": 23.0, "Al": 11.1}}, "ground_state": {"method": "r²SCAN", "program": "our DFT code", "energy_above_hull_meV_per_atom": 80, "magnetic_order": "none"}, "run_times": {"this_property": ["Our DFT code, r²SCAN single point with Bader charges (10 atoms, 384 k-points): 43 s on 4 vCPUs (Intel Xeon)."]}}